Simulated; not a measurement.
{"what": "The passage of one Na atom through monolayer 1H-MoTe₂ with no defect.", "series": ["Metals through monolayer 1H-MoTe₂ with no defect (the metal changes)", "Na through openings in monolayer 1H-MoTe₂ (the opening changes)", "Na through sheets with no defect (the sheet changes)"], "method": "Plane-wave PAW DFT in our DFT code, with a smooth cutoff about 450 eV, Gaussian smearing of 0.01 eV, a dipole correction and a search for lower electronic states at each minimum and top. Structures, and every value that names no other method, are from r²SCAN+rVV10 on Γ alone, at its own lattice constant. The values of HSE06+rVV10, rev-vdW-DF2, RPBE are single points at those structures, and not their own minima or saddles. HSE06's rVV10 has our DFT code's own fitted damping. RPBE has no dispersion. Each value under energies includes the change that r²SCAN+rVV10 gave on a Γ-centred 3×3 k-mesh. The periodic cell is neutral, with one guest, and the sheet free-standing, with no substrate, metal film or field. Energies are static, with no zero-point or thermal terms, and with collinear spin and no spin–orbit coupling.", "search": "The learned potential PET-MAD-S 1.6 proposed the structures: it dropped the atom on up to ten spots of each face (or of one, where they're alike) and put it at 16 random places in the sheet, all within 2.6 Å of the cell's middle, and relaxed 10 ways through, of which 1 had its minima relaxed in DFT. The minima and tops given here were then relaxed in r²SCAN+rVV10, with every atom free and the cell fixed, the tops by a climbing elastic band. The atom was also dropped on any of the usual sites that those lacked in r²SCAN+rVV10 itself. The path is the lowest over all those hops, which may be joined through copies by symmetry. Hops that looked far lower than the highest weren't climbed. No path was tried on which the atom stays behind in place of one of the sheet's, so a lower route may exist. The landings and the path were chosen on the coarser k-mesh. In choosing the deepest minimum, one more within 0.15 eV of the lowest was also compared on the finer one.", "lab_check": "The barriers are unchecked, as we found no measured one for a metal's passage through a known opening. Against related measurements, mostly on supported sheets or bulk crystals, r²SCAN+rVV10 missed two of our marks. Taking a top under the free atom's energy plus 0.3 eV as passable, it gave 4 of 5 reported outcomes (3 of them inferred with DFT's help), but not the only one that was blocked, Au at bilayer silica. For K on graphene it gave a binding 46% (0.46 eV) stronger, and a height just over 7% lower, than those on graphite, against marks of 25% and 7%. It met our marks on 6 bond lengths in graphene's holes (1.2% off on average; 4 are EXAFS fits of N-doped carbon powders) and on adatoms' sites and magnetism (5 of 6 right, but not Co's site).", "known_errors": "The search can miss a lower path or minimum. A second one, with other random starts and twice the effort, moved 5 of 58 random cases' barriers by over 0.1 eV: one down by 0.4 eV (53%), and four up by 8 to 14%. Another learned potential led DFT to a barrier over 0.1 eV lower in 2 of 27 (by 4 to 5%), and to such a deeper minimum in 1 of 28 (by 7% of its binding). Cells about twice as large moved 10 barriers by 0.05 eV on average (1.5% of their mean, but 45% of the smallest), and their binding energies by up to 7%, though the cases that depend most on the k-mesh weren't among them. In 4 cases VASP, on the same structures, differed by up to 0.02 eV in the barrier (at most 8%) and up to 0.13 eV in the binding energy (29% of that one).", "definitions": "A minimum counts if the guest has pulled none of the sheet's atoms from its place, or else only where no other was found. A landing is the lowest such one that an atom dropped from that side relaxed into, which can lie within the sheet, or at which the proposed paths stopped at over 2.3 Å from the middle on that side, if the way from there has the same top. A barrier is the path's top over that landing, so it leaves out the energy to get away again afterwards. The binding energy is the free atom's and the empty sheet's, less that of the deepest minimum that counts, which needn't lie on the path. A height is over the sheet's middle plane, as that lies about the atom. The solid metal is bcc Na.", "empty_sheet": {"cell": "Mo21Te42", "unstrained_lattice_constant_A": 3.54, "faces_are_alike": true, "widest_straight_channel_radius_to_the_nuclei_A": 2.04, "cell_moment_muB": {"r²SCAN+rVV10": 0.0, "HSE06+rVV10": 0.0, "rev-vdW-DF2": 0.0, "RPBE": 0.0}, "highest_filled_and_lowest_empty_level_from_the_upper_vacuum_eV": {"r²SCAN+rVV10": [-5.07, -3.9], "HSE06+rVV10": [-5.31, -3.77]}}, "free_atom_moment_muB": {"r²SCAN+rVV10": 1.0, "HSE06+rVV10": 1.0, "rev-vdW-DF2": 1.0, "RPBE": 1.0}, "energies": {"barrier_from_above_eV": {"r²SCAN+rVV10": 3.5, "HSE06+rVV10": 3.26, "rev-vdW-DF2": 3.52, "RPBE": 3.51}, "binding_energy_eV": {"r²SCAN+rVV10": 1.11, "HSE06+rVV10": 1.17, "rev-vdW-DF2": 0.83, "RPBE": 0.53}, "top_over_the_free_atom_eV": {"r²SCAN+rVV10": 2.39, "HSE06+rVV10": 2.09, "rev-vdW-DF2": 2.69, "RPBE": 2.99}, "deepest_minimum_over_the_solid_metal_eV": {"r²SCAN+rVV10": 0.02}, "top_over_the_solid_metal_eV": {"r²SCAN+rVV10": 3.52}}, "agreement": {"barrier_from_above": "The 4 functionals span 0.26 eV (7% of r²SCAN+rVV10's value), and agree on the sign.", "binding_energy": "The 4 functionals span 0.64 eV (58% of r²SCAN+rVV10's value), and agree on the sign.", "top_over_the_free_atom": "The 4 functionals span 0.90 eV (38% of r²SCAN+rVV10's value), and agree on the sign."}, "rates": {"about": "log₁₀ of the passages a second of an atom at the upper landing, by Arrhenius's law with an assumed, and not calculated, attempt frequency of 10¹³ per second. It leaves out getting away on the far side, and the atom's leaving by easier ways.", "at_100_C": {"r²SCAN+rVV10": -34.3, "HSE06+rVV10": -31.0, "rev-vdW-DF2": -34.5, "RPBE": -34.4, "spread_in_decades": 3.5}, "at_400_C": {"r²SCAN+rVV10": -13.2, "HSE06+rVV10": -11.4, "rev-vdW-DF2": -13.4, "RPBE": -13.3, "spread_in_decades": 1.9}}, "landing_from_above": {"height_A": 4.03, "nearest_neighbours_A": {"Te": [3.07, 3.07, 3.07]}, "guest_hirshfeld_moment_muB": 0.0, "guest_bader_charge_e": 0.88, "largest_move_of_a_sheet_atom_A": 0.05, "cell_moment_muB": {"r²SCAN+rVV10": 1.0, "HSE06+rVV10": 1.0, "rev-vdW-DF2": 1.0, "RPBE": 1.0}, "about_the_moments": "On the finer k-mesh r²SCAN+rVV10 gives the cell 0.78 μB, so these moments, and the splitting of any levels, come partly from the coarser one.", "highest_filled_and_lowest_empty_level_from_the_upper_vacuum_eV": {"r²SCAN+rVV10": [-3.31, -3.16], "HSE06+rVV10": [-3.58, -3.09]}}, "top_of_the_path": {"height_A": 1.3, "nearest_neighbours_A": {"Te": [2.57, 2.77, 2.78, 2.94], "Mo": [2.85]}, "guest_hirshfeld_moment_muB": 0.01, "guest_bader_charge_e": 0.77, "sheet_bonds_opened": ["Mo–Te from 2.72 to 5.39 Å", "Mo–Te from 2.72 to 3.71 Å"], "sheet_bonds_made": ["Mo–Mo from 3.54 to 2.62 Å", "Mo–Mo from 3.54 to 2.62 Å", "Mo–Te from 4.46 to 2.85 Å", "Mo–Te from 4.46 to 2.87 Å"], "largest_move_of_a_sheet_atom_A": 1.68, "cell_moment_muB": {"r²SCAN+rVV10": 1.0, "HSE06+rVV10": 1.0, "rev-vdW-DF2": 1.0, "RPBE": 1.0}, "highest_filled_and_lowest_empty_level_from_the_upper_vacuum_eV": {"r²SCAN+rVV10": [-4.74, -4.42], "HSE06+rVV10": [-5.07, -4.47]}, "energy_of_bending_the_sheet_alone_eV": 4.06}, "path": {"about": "From above to below, in r²SCAN+rVV10, without the finer mesh. Energies count from the landing from above, and the images' include the smearing's entropy.", "steps": [{"minimum_eV": 0.0, "height_A": 4.03, "nearest_neighbours_A": {"Te": [3.07, 3.07, 3.07]}}, {"hop": "a copy of another by symmetry", "top_eV": 3.48, "images_height_A": [4.03, 4.04, 4.04, 3.77, 3.08, 2.26, 1.3, 0.59, 0.0], "images_eV": [0.0, 0.75, 2.11, 1.85, 2.41, 3.16, 3.48, 3.29, 3.1], "images_cell_moment_muB": [1.0, 1.0, 1.0, 1.0, 1.0, 1.0, 1.0, 1.0, 1.0], "its_dips_relaxed": [{"minimum_eV": 1.81, "height_A": 3.93, "nearest_neighbours_A": {"Te": [3.01, 3.07, 3.08]}}]}, {"minimum_eV": 3.1, "height_A": -0.0, "nearest_neighbours_A": {"Mo": [2.57, 2.97, 3.35], "Te": [2.7, 2.7, 3.02, 3.02]}}, {"hop": "climbed", "top_eV": 3.48, "images_height_A": [-0.0, -0.59, -1.3, -2.26, -3.08, -3.77, -4.04, -4.04, -4.03], "images_eV": [3.1, 3.29, 3.48, 3.16, 2.41, 1.85, 2.11, 0.75, 0.0], "images_cell_moment_muB": [1.0, 1.0, 1.0, 1.0, 1.0, 1.0, 1.0, 1.0, 1.0], "its_dips_relaxed": [{"minimum_eV": 1.81, "height_A": -3.93, "nearest_neighbours_A": {"Te": [3.01, 3.07, 3.08]}}]}, {"minimum_eV": 0.0, "height_A": -4.03, "nearest_neighbours_A": {"Te": [3.07, 3.07, 3.07]}}]}, "structures": {"about": "Cartesian positions in Å, from r²SCAN+rVV10, of the guest and of 24 of the sheet's atoms about its way.", "cell": [[15.928, 3.065, 0.0], [-10.619, 12.261, 0.0], [0.0, 0.0, 18.0]], "empty": ["Mo 0.00 2.04 0.00", "Te 1.77 1.02 1.80", "Te 1.77 1.02 -1.80", "Te 0.00 4.09 1.80", "Te 0.00 4.09 -1.80", "Mo 5.31 -1.02 0.00", "Mo 3.54 2.04 0.00", "Te 5.31 1.02 1.80", "Te 5.31 1.02 -1.80", "Te -3.54 -2.04 1.80", "Te -3.54 -2.04 -1.80", "Mo 0.00 -4.09 0.00", "Te 1.77 -5.11 1.80", "Te 1.77 -5.11 -1.80", "Mo -1.77 -1.02 0.00", "Te 0.00 -2.04 1.80", "Te 0.00 -2.04 -1.80", "Mo -3.54 2.04 0.00", "Te -1.77 1.02 1.80", "Te -1.77 1.02 -1.80", "Mo 3.54 -4.09 0.00", "Mo 1.77 -1.02 0.00", "Te 3.54 -2.04 1.80", "Te 3.54 -2.04 -1.80"], "landing_from_above": ["Na 1.77 -1.02 4.03", "Mo -0.03 2.06 0.00", "Te 1.77 1.05 1.76", "Te 1.77 1.03 -1.77", "Te -0.01 4.10 1.79", "Te -0.01 4.09 -1.80", "Mo 5.34 -1.00 0.00", "Mo 3.57 2.06 0.00", "Te 5.32 1.03 1.80", "Te 5.32 1.02 -1.80", "Te -3.55 -2.05 1.79", "Te -3.55 -2.04 -1.79", "Mo 0.00 -4.12 0.00", "Te 1.77 -5.13 1.80", "Te 1.77 -5.12 -1.80", "Mo -1.80 -1.00 0.00", "Te -0.03 -2.06 1.77", "Te -0.01 -2.05 -1.77", "Mo -3.54 2.04 0.00", "Te -1.78 1.03 1.80", "Te -1.78 1.03 -1.80", "Mo 3.54 -4.12 0.00", "Mo 1.77 -1.02 0.01", "Te 3.57 -2.06 1.76", "Te 3.55 -2.05 -1.77"], "top_of_the_path": ["Na 1.18 -1.35 1.53", "Mo -0.04 2.27 0.00", "Te 1.81 1.35 1.78", "Te 1.70 1.19 -1.84", "Te 0.00 4.21 1.82", "Te -0.03 4.14 -1.91", "Mo 5.60 -1.25 -0.10", "Mo 3.48 2.44 -0.11", "Te 5.21 0.99 1.60", "Te 5.19 0.96 -1.82", "Te -3.88 -2.12 1.92", "Te -3.56 -2.08 -1.76", "Mo -0.19 -4.24 0.28", "Te 1.82 -5.12 1.88", "Te 1.68 -5.00 -1.64", "Mo -2.02 -1.18 0.25", "Te -0.87 -2.54 2.53", "Te 0.14 -1.96 -1.15", "Mo -3.54 2.01 0.03", "Te -1.74 1.01 1.84", "Te -1.74 0.86 -1.64", "Mo 3.69 -4.22 0.03", "Mo 3.21 -0.17 -0.07", "Te 3.82 -2.14 1.79", "Te 3.65 -2.17 -1.83"]}, "run_times": ["relaxation with r²SCAN+rVV10 in our DFT code (3 atoms): 9 s on 8 vCPUs (AMD EPYC).", "starting structures, relaxed by the learned potential PET-MAD-S 1.6 (63 atoms): 33 s on 4 vCPUs (AMD EPYC).", "r²SCAN+rVV10 relaxations in our DFT code, with searches for lower electronic states, 9 runs (63 to 64 atoms): 117 to 977 s each on 16 vCPUs (AMD EPYC).", "a search for resting places and paths, by the learned potential PET-MAD-S 1.6 (64 atoms): 1,653 s on 8 vCPUs (AMD EPYC).", "r²SCAN+rVV10 climbing elastic band in our DFT code, with a search for lower electronic states at its top, 3 runs (64 atoms): 1,313 to 2,477 s each on 16 vCPUs (AMD EPYC).", "single points in our DFT code, with searches for lower electronic states, by r²SCAN+rVV10, rev-vdW-DF2, RPBE, 5 runs (1 to 64 atoms): 30 to 2,705 s each on 16 vCPUs (AMD EPYC, Intel Xeon, Intel Xeon 6975P-C).", "HSE06+rVV10 single point in our DFT code, started from r²SCAN+rVV10's, with searches for lower electronic states, 4 runs (1 to 64 atoms): 17 to 92 s each on one H200.", "single points in our DFT code, with searches for lower electronic states, by r²SCAN+rVV10 (63 atoms): 412 s on 16 vCPUs (AMD EPYC).", "r²SCAN+rVV10 relaxation of the solid metal in our DFT code (1 atoms): 9 s on 8 vCPUs (AMD EPYC)."]}